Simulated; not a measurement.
{"formula": "Mg2CrO2(BO3)", "space_group": "Pbam", "property": "band gap and magnetic moments under pressure", "method": {"name": "r²SCAN+U (U = 1 eV on Cr), from cells of slightly less and more volume with the shape and atoms relaxed, at 0 K", "program": "dft", "known_error": "In our tests of r²SCAN on nine mostly stiff crystals without moments, the gap's dE/d ln V was on average 1.0 eV from the measured one and its dE/dP 7 meV per GPa, though a soft crystal's error per GPa can be many times that, and those tests say nothing of a magnet's slopes."}, "notes": ["The remaining notes are on the crystal's structure and ground state.", "In our tests on oxides, the gap in r²SCAN with a U missed measured ones by 0.5 eV on average, and was about as often too wide as too narrow.", "r²SCAN+U can choose the wrong magnetic order, or give one to a crystal that really has none."], "structure": {"cell": {"a": 9.244, "b": 12.16, "c": 2.989}, "sites": [["Mg", "2a", 0, 0, 0], ["Mg", "2d", 0, 0.5, 0.5], ["Mg", "4g", -0.0001, 0.2809, 0], ["Cr", "4h", 0.2407, 0.887, 0.5], ["B", "4h", 0.2299, 0.1401, 0.5], ["O", "4g", 0.1086, 0.8573, 0], ["O", "4g", 0.1194, 0.4237, 0], ["O", "4h", 0.1224, 0.6418, 0.5], ["O", "4h", 0.1517, 0.0423, 0.5], ["O", "4h", 0.1537, 0.2383, 0.5]], "relaxed_in": "r²SCAN+U (U = 1 eV on Cr)", "starting_structure": "a guess, made by putting other elements into another crystal's structure, and relaxing or resizing it with learned potentials"}, "values": {"gap_slope_with_pressure_meV_per_GPa": 9.6, "gap_slope_with_log_volume_eV": -1.67, "least_direct_gap_slope_with_log_volume_eV": -2.23, "log_moment_slope_with_log_volume": 0.2, "hydrostatic_bulk_modulus_GPa": 173}, "ground_state": {"method": "r²SCAN+U", "program": "dft", "energy_above_hull_meV_per_atom": 0, "band_gap_eV": 3.43, "magnetic_order": "antiferromagnetic"}, "notes_on_the_results": {"notes": ["With 2% less and more volume (steps of 0.02 in ln V), and the shape and atoms relaxed, in the same magnetic order, the pressure changes by +3.61 and −3.32 GPa, which is a bulk modulus of 173 GPa. Each 1% of volume changes a by 0.30%, b by 0.28% and c by 0.42%.", "The r²SCAN+U gap changes by +34 meV when squeezed and by −33 meV when stretched, so dE/d ln V is −1.67 eV and dE/dP is 9.6 meV per GPa.", "The least direct gap changes by +45 meV when squeezed and by −45 meV when stretched, so its dE/d ln V is −2.23 eV and its dE/dP is 12.9 meV per GPa.", "The integral of the spin density's size, which is 0.35 μB per atom, changes by −0.39% when squeezed and by +0.40% when stretched, so d ln m/d ln V is 0.20."]}, "run_times": {"this_property": ["r²SCAN+U relaxation in a fixed cell, 6 runs (72 atoms, 60 k-points, spin-polarised): from 34 s (2 steps) to 1.7 min (5 steps) on 16 vCPUs (AMD EPYC), summing to 6.3 min.", "r²SCAN+U single point with band energies, 3 runs (72 atoms, 60 k-points, bands at 28 k-points, spin-polarised): 59 to 87 s each on 16 vCPUs (AMD EPYC), summing to 3.7 min.", "Together these used 2.7 vCPU-hours."]}}